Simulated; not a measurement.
{"formula": "SmMnO3", "space_group": "Pnma", "property": "Raman spectrum", "method": {"name": "harmonic modes at Γ, from force constants by displacements in r²SCAN+U", "program": "Our DFT code, with our own scripts for the modes and their symmetries", "known_error": "In our tests on 11 magnets with a gap, ten of them with a U, half of 62 measured Raman lines were met within 1.2%, and nine in ten within 3.8%."}, "notes": ["Only a few kinds of bond are examined in naming a mode's motion, so it may also stretch others.", "Scattering by magnons is left out.", "Our tests of these vibrations against measurement had no crystal with a partly filled 4f shell in the core.", "The remaining notes are on the crystal's structure and ground state.", "Sm is calculated as trivalent, with its 4f electrons held in the core, so their moment and levels are left out. Its PAW file is pslibrary's, regenerated with an added f projector that was set by agreement with VASP.", "Sm's empty 4f level may really lie below the conduction band, and narrow the gap.", "In our tests on oxides, the gap in r²SCAN with a U missed measured ones by 0.5 eV on average, and was about as often too wide as too narrow.", "r²SCAN+U can choose the wrong magnetic order, or give one to a crystal that really has none."], "structure": {"cell": {"a": 5.867, "b": 7.503, "c": 5.365}, "sites": [["Sm", "4c", 0.0781, 0.25, 0.4833], ["Mn", "4a", 0, 0, 0], ["O", "4c", 0.4709, 0.25, 0.6004], ["O", "8d", 0.1785, 0.5492, 0.7087]], "relaxed_in": "r²SCAN+U (U = 1.7 eV on Mn)", "starting_structure": "a measured one from the Crystallography Open Database"}, "values": {"lines_allowed_by_symmetry": 24, "strongest_line_cm-1": null, "strongest_line_percent_of_area": null, "strongest_line_efficiency_1e-9_per_cm_per_sr": null, "total_efficiency_1e-9_per_cm_per_sr": null, "lines": [{"frequency_cm-1": 114, "symmetry": "Ag", "kinetic_energy_and_motion": "Sm 96%"}, {"frequency_cm-1": 115, "symmetry": "B2g", "kinetic_energy_and_motion": "Sm 98%"}, {"frequency_cm-1": 143, "symmetry": "Ag", "kinetic_energy_and_motion": "Sm 95%"}, {"frequency_cm-1": 145, "symmetry": "B3g", "kinetic_energy_and_motion": "Sm 98%"}, {"frequency_cm-1": 166, "symmetry": "B2g", "kinetic_energy_and_motion": "Sm 98%"}, {"frequency_cm-1": 167, "symmetry": "B1g", "kinetic_energy_and_motion": "Sm 94%"}, {"frequency_cm-1": 263, "symmetry": "B1g", "kinetic_energy_and_motion": "O 99%"}, {"frequency_cm-1": 273, "symmetry": "Ag", "kinetic_energy_and_motion": "O 95%"}, {"frequency_cm-1": 295, "symmetry": "B2g", "kinetic_energy_and_motion": "O 99%"}, {"frequency_cm-1": 307, "symmetry": "Ag", "kinetic_energy_and_motion": "O 100%"}, {"frequency_cm-1": 326, "symmetry": "B3g", "kinetic_energy_and_motion": "O 99%"}, {"frequency_cm-1": 329, "symmetry": "B2g", "kinetic_energy_and_motion": "O 99%"}, {"frequency_cm-1": 338, "symmetry": "B1g", "kinetic_energy_and_motion": "O 97%"}, {"frequency_cm-1": 344, "symmetry": "B3g", "kinetic_energy_and_motion": "O 99%; stretches Mn–O"}, {"frequency_cm-1": 357, "symmetry": "Ag", "kinetic_energy_and_motion": "O 97%"}, {"frequency_cm-1": 431, "symmetry": "B3g", "kinetic_energy_and_motion": "O 100%"}, {"frequency_cm-1": 454, "symmetry": "B2g", "kinetic_energy_and_motion": "O 99%"}, {"frequency_cm-1": 454, "symmetry": "B1g", "kinetic_energy_and_motion": "O 100%; stretches Mn–O"}, {"frequency_cm-1": 468, "symmetry": "Ag", "kinetic_energy_and_motion": "O 100%; stretches Mn–O"}, {"frequency_cm-1": 489, "symmetry": "Ag", "kinetic_energy_and_motion": "O 100%"}, {"frequency_cm-1": 510, "symmetry": "B2g", "kinetic_energy_and_motion": "O 100%"}, {"frequency_cm-1": 570, "symmetry": "B2g", "kinetic_energy_and_motion": "O 100%; stretches Mn–O"}, {"frequency_cm-1": 585, "symmetry": "B3g", "kinetic_energy_and_motion": "O 100%; stretches Mn–O"}, {"frequency_cm-1": 616, "symmetry": "B1g", "kinetic_energy_and_motion": "O 98%; stretches Mn–O"}], "optical_modes_by_where_symmetry_allows_them": {"Raman": "7Ag + 5B1g + 7B2g + 5B3g", "infrared": "9B1u + 7B2u + 9B3u", "neither Raman nor infrared": "8Au"}}, "ground_state": {"method": "r²SCAN+U", "program": "our DFT code", "energy_above_hull_meV_per_atom": 0, "magnetic_order_without_4f_moments": "ferromagnetic"}, "notes_on_the_results": {"notes": ["The lines' areas aren't calculated. Our DFT code gives a magnet's only in a GGA, and in PBEsol without a U this one has no gap, or almost none.", "A separate calculation of its harmonic spectrum, by frozen waves, found no imaginary mode at its own wavevectors.", "The remaining notes are on the crystal's structure and ground state.", "The gap depends on the magnetic order: on the k-points of the final runs in r²SCAN+U, an order with opposed spins at +4.5 meV per Mn has a gap about 1.0 eV wider than the given order's."]}, "run_times": {"this_property": ["Our DFT code, r²SCAN+U finite-difference Γ-point phonons with their ground state (20 atoms, 160 k-points, spin-polarised): 19 min on 16 vCPUs (Intel Xeon).", "Our DFT code, PBEsol single point (20 atoms, 36 k-points, spin-polarised): 26 s on 4 vCPUs (Intel Xeon).", "Together these used 5.2 vCPU-hours."]}}